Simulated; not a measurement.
{"formula": "Pd6ZnAl3", "space_group": "P2_1/m", "property": "Bader charges", "method": {"name": "r²SCAN, with Bader's analysis of the density", "program": "our DFT code", "known_error": "In our tests on over 100 crystals, our DFT code's and VASP's mean charges of an element differed by 0.01 e in the median, and by about 0.3 e at most, in perchlorates, where our DFT code's match a calculation with all the electrons."}, "notes": ["Sites are numbered by element in the order of the structure's list, and are given only where an element's atoms differ by 0.05 e or more.", "A Bader charge is not an oxidation state: in a salt it's usually smaller, and in an alloy it also counts how the atoms share the space.", "Our own script averages the atoms' charges, and gives any maximum of the density on a bond between two like atoms of a non-metal or metalloid to those atoms.", "Electrons between the atoms, as in an electride, count as an atom's unless the density has a maximum there."], "structure": {"cell": {"a": 7.285, "b": 4.398, "c": 9.522, "beta": 110.54}, "sites": [["Pd", "2e", 0.0306, 0.25, 0.4186], ["Pd", "2e", 0.2435, 0.25, 0.0027], ["Pd", "2e", 0.3536, 0.25, 0.326], ["Pd", "2e", 0.4119, 0.25, 0.6277], ["Pd", "2e", 0.6591, 0.25, 0.1971], ["Pd", "2e", 0.844, 0.25, 0.8186], ["Zn", "2e", 0.5459, 0.25, 0.9103], ["Al", "2e", 0.1278, 0.25, 0.7158], ["Al", "2e", 0.7156, 0.25, 0.5161], ["Al", "2e", 0.9653, 0.25, 0.117]], "relaxed_in": "r²SCAN", "starting_structure": "a calculated one from the Alexandria database"}, "values": {"mean_charges_e": {"Pd": -0.99, "Zn": 0.45, "Al": 1.83}, "charges_of_unlike_sites_e": {"Pd1": -1.21, "Pd2": -0.99, "Pd3": -0.57, "Pd4": -1.0, "Pd5": -0.9, "Pd6": -1.29, "Al1": 1.89, "Al2": 1.74, "Al3": 1.87}, "mean_basin_volumes_Å3": {"Pd": 18.6, "Zn": 11.2, "Al": 6.6}}, "ground_state": {"method": "r²SCAN", "program": "our DFT code", "energy_above_hull_meV_per_atom": 52, "magnetic_order": "none"}, "run_times": {"this_property": ["Our DFT code, r²SCAN single point with Bader charges (20 atoms, 320 k-points): 36 s on 16 vCPUs (Intel Xeon)."]}}